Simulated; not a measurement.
{"formula": "RbAg2HfF8", "space_group": "C2/m", "property": "electric field gradients and quadrupole couplings", "method": {"name": "r²SCAN", "program": "dft", "known_error": "In our tests on 74 crystals, none a known magnet or with a U, 83 quadrupole couplings lay typically 10% from the measured ones, but small ones can be far off, and in four salts with nearly degenerate d orbitals Fe's Mössbauer splittings were mostly 1.6 to 3 times too large."}, "notes": ["The gradients are for atoms at rest. Vzz is the tensor's principal value of largest size. A coupling is the size of eQVzz/h, for the isotope's tabulated quadrupole moment Q (Stone, IAEA, INDC(NDS)-0833, 2021). A site's number counts its element's sites in the structure's order.", "Spin–orbit coupling is left out, which can move the gradients at and beside Hf. In our tests it moved some heavy elements' by next to nothing, and Bi's in Bi₂Se₃ by over half.", "The gradients are those of the magnetic state, whose order, uneven filling of the orbitals or slight distortion can give a site a gradient or an asymmetry that the structure's symmetry forbids. Where it makes a site's atoms differ, the largest is given. An NQR line leaves out the hyperfine field of that order, which would split it.", "The remaining notes are on the crystal's structure and ground state.", "r²SCAN can choose the wrong magnetic order, or give one to a crystal that really has none."], "caution": "The crystal's structure or ground state is in some doubt; see the notes after the results.", "structure": {"cell": {"a": 8.007, "b": 7.141, "c": 7.928, "beta": 102.74}, "sites": [["Rb", "2a", 0, 0, 0], ["Ag", "4i", 0.4587, 0, 0.771], ["Hf", "2c", 0, 0, 0.5], ["F", "4i", 0.2566, 0, 0.5307], ["F", "4i", 0.3399, 0, 0.0036], ["F", "8j", 0.0217, 0.193, 0.6861]], "relaxed_in": "r²SCAN", "starting_structure": "a calculated one from the Alexandria database"}, "values": {"sites": {"Rb": {"Vzz_1e21_V_per_m2": -7.71, "asymmetry": 0.57, "Vzz_axis": "at 23° to its shortest bond (to F)", "isotope": "87Rb", "quadrupole_coupling_size_MHz": 24.9, "highest_NQR_line_MHz": 13.1}, "Ag": {"Vzz_1e21_V_per_m2": 9.47, "asymmetry": 0.6}, "Hf": {"Vzz_1e21_V_per_m2": -6.86, "asymmetry": 0.45, "isotope": "177Hf", "quadrupole_coupling_size_MHz": 559, "highest_NQR_line_MHz": 117}, "F1": {"Vzz_1e21_V_per_m2": 6.34, "asymmetry": 0.49}, "F2": {"Vzz_1e21_V_per_m2": 13.6, "asymmetry": 0.15}, "F3": {"Vzz_1e21_V_per_m2": 4.74, "asymmetry": 0.13}}}, "ground_state": {"method": "r²SCAN", "program": "dft", "energy_above_hull_meV_per_atom": 92, "magnetic_order": "ferromagnetic", "kind_of_order_is_decided_in_this_method": false}, "notes_on_the_results": {"notes": ["The remaining notes are on the crystal's structure and ground state.", "The magnetic order is undecided, since the lowest states are too close to rank with confidence.", "In r²SCAN, a gap as narrow as this crystal's is often half the real one, or less."]}, "run_times": {"this_property": ["r²SCAN single point with electric field gradients (12 atoms, 192 k-points, spin-polarised): 21 s on 16 vCPUs (Intel Xeon)."]}}